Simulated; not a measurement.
{"material": "β-Ga₂O₃/β-Al₀.₇₅In₀.₅Ga₀.₇₅O₃ on β-Al₁.₂₅In₀.₅Ga₀.₂₅O₃(−201)", "family": "junctions of β-Ga₂O₃'s alloys", "design": {"substrate": "beta-Al1.25In0.5Ga0.25O3", "face": "-201", "first": "beta-Ga2O3", "second": "beta-Al0.75In0.5Ga0.75O3"}, "junction": "β-Ga₂O₃/β-Al₀.₇₅In₀.₅Ga₀.₇₅O₃ on β-Al₁.₂₅In₀.₅Ga₀.₂₅O₃(−201)", "structure": "β-gallia", "substrate": "β-Al₁.₂₅In₀.₅Ga₀.₂₅O₃", "face": "(−201)", "method": {"program": "dft", "version": "0.2.0 for most permittivities and relaxations of superlattices", "settings": "PAW at 520 eV. Each layer is relaxed in r²SCAN as a strained bulk crystal. Its band edges are those of a dielectric-dependent hybrid, which is PBE0 with its share of exact exchange set once to the inverse of the layer's electronic permittivity in r²SCAN. r²SCAN adds the shifts from a finer k-mesh and from spin–orbit coupling. The potentials at the atoms of an r²SCAN superlattice line up the two layers, whose middles are held while the interfaces relax, and the barriers are the mean of its two interfaces'."}, "check_against_measurements": {"summary": "The barrier for electrons was compared with 10 measured junctions of β-(Al,Ga)₂O₃ on β-Ga₂O₃ (Bhuiyan et al., 2020, 2021 and 2023; Wakabayashi et al., 2018), each a valence offset from photoemission plus measured gaps, with up to 52% Al, which was rounded to eighths. Its mean error was 0.07 eV in a value and 0.12 eV in a change between two junctions, but nine of the ten come from one laboratory and are uncertain by 0.15 to 0.2 eV, and four are on (100), which isn't offered here since its calculated value depends by up to 0.2 eV on where the alloy's cell is cut. The barrier for holes, on which the type of alignment rests, failed its check, and the face's effect, alloys with In or more Al, other substrates and the gaps are unchecked.", "properties": {"barrier for electrons": {"bar": "met", "least_change_taken_as_resolved": "0.2 eV"}}, "failed": {"barrier for holes": "an error in a change of 0.133 eV, against a bar of 0.06 and 0.125 for predicting no change"}}, "warnings": "An alloy is one small ordered cell, the interfaces are undoped, and the atoms don't vibrate. Whether a layer could be grown, or would relax its strain, separate or take another structure, is untested.", "definitions": "The barrier for electrons is the second layer's conduction edge less the first's, and that for holes is the first's valence edge less the second's. Of the four methods, the last is the result, and the only one that the check against measurements speaks of. The substrate only sets the lattice in the plane. Strain is positive under tension, against a lattice that in an alloy is interpolated linearly between calculated ones.", "barriers_from_the_first_layer_into_the_second_eV": {"r²SCAN": {"electrons": 0.264, "holes": -0.373}, "HSE06": {"electrons": 0.189, "holes": -0.357}, "dielectric-dependent hybrid": {"electrons": 0.251, "holes": -0.224}, "that hybrid with spin–orbit coupling": {"electrons": 0.252, "holes": -0.223}}, "calculated_alignment": "staggered (type II)", "layers": [{"material": "β-Ga₂O₃", "is_an_ordered_model_of_an_alloy": false, "strains_along_the_cell_vectors_in_the_plane_percent": [1.18, 0.43], "principal_strains_in_the_plane_percent": [0.43, 1.18], "strain_along_the_growth_percent": -0.67, "mean_bonds_A": {"Ga–O": 2.005, "Ga–O in tetrahedra": 1.848}, "electronic_permittivity_r2scan": 3.79, "share_of_exact_exchange": 0.264, "orbitals_of_the_edges_r2scan": {"valence": {"O 2p": 0.985, "Ga 3d": 0.011}, "conduction": {"O 2s": 0.316, "O 2p": 0.009, "Ga 4s": 0.664, "Ga 4p": 0.01}}, "gap_eV": {"r²SCAN": 2.945, "HSE06": 4.092, "dielectric-dependent hybrid": 4.956, "that hybrid with spin–orbit coupling": 4.957}, "structure_before_relaxing_A": {"symbols": ["O", "O", "O", "O", "O", "O", "O", "O", "O", "O", "O", "O", "Ga", "Ga", "Ga", "Ga", "Ga", "Ga", "Ga", "Ga"], "cell": [[14.910985, 0.0, 0.0], [0.0, 3.052, 0.0], [3.410191, 0.0, 4.668214]], "positions": [[3.319612, 0.0, 1.013003], [10.775104, 1.526, 1.013003], [13.200914, 0.0, 1.027007], [5.745422, 1.526, 1.027007], [8.299549, 0.0, 1.237077], [15.755041, 1.526, 1.237077], [10.021626, 0.0, 3.431138], [2.566134, 1.526, 3.431138], [5.120261, 0.0, 3.641207], [12.575754, 1.526, 3.641207], [15.001564, 0.0, 3.655212], [7.546071, 1.526, 3.655212], [5.090196, 0.0, 0.028009], [12.545688, 1.526, 0.028009], [13.230979, 0.0, 4.640205], [5.775487, 1.526, 4.640205], [14.88192, 0.0, 1.797263], [7.426427, 1.526, 1.797263], [3.439256, 0.0, 2.870952], [10.894748, 1.526, 2.870952]]}, "structure_after_relaxing_A": {"symbols": ["O", "O", "O", "O", "O", "O", "O", "O", "O", "O", "O", "O", "Ga", "Ga", "Ga", "Ga", "Ga", "Ga", "Ga", "Ga"], "cell": [[14.910985, 0.0, 0.0], [0.0, 3.052, 0.0], [3.447884, 0.0, 4.659259]], "positions": [[3.339613, -0.0, 1.01321], [10.795105, 1.526, 1.01321], [13.228532, -0.0, 1.014491], [5.77304, 1.526, 1.014491], [8.312776, -0.0, 1.223932], [15.768269, 1.526, 1.223932], [10.046093, -0.0, 3.435327], [2.590601, 1.526, 3.435327], [5.130337, -0.0, 3.644768], [12.585829, 1.526, 3.644768], [15.019256, -0.0, 3.646049], [7.563764, 1.526, 3.646049], [5.093203, -0.0, 0.014722], [12.548696, 1.526, 0.014722], [13.265666, -0.0, 4.644537], [5.810174, 1.526, 4.644537], [14.899636, -0.0, 1.779972], [7.444143, 1.526, 1.779972], [3.459234, 0.0, 2.879288], [10.914726, 1.526, 2.879288]]}}, {"material": "β-Al₀.₇₅In₀.₅Ga₀.₇₅O₃", "is_an_ordered_model_of_an_alloy": true, "strains_along_the_cell_vectors_in_the_plane_percent": [-0.92, -1.04], "principal_strains_in_the_plane_percent": [-1.04, -0.92], "strain_along_the_growth_percent": 1.09, "mean_bonds_A": {"In–O": 2.133, "Al–O": 1.968, "Al–O in tetrahedra": 1.799, "Ga–O in tetrahedra": 1.837}, "electronic_permittivity_r2scan": 3.53, "share_of_exact_exchange": 0.283, "orbitals_of_the_edges_r2scan": {"valence": {"O 2p": 0.971, "Al 3p": 0.011}, "conduction": {"O 2s": 0.272, "O 2p": 0.111, "In 5s": 0.233, "In 5p": 0.017, "Al 3s": 0.09, "Al 3p": 0.005, "Ga 4s": 0.265, "Ga 4p": 0.006}}, "gap_eV": {"r²SCAN": 2.837, "HSE06": 3.923, "dielectric-dependent hybrid": 4.984, "that hybrid with spin–orbit coupling": 4.985}, "structure_before_relaxing_A": {"symbols": ["O", "O", "O", "O", "O", "O", "O", "O", "O", "O", "O", "O", "In", "Al", "In", "Al", "Al", "Ga", "Ga", "Ga"], "cell": [[14.910985, 0.0, 0.0], [0.0, 3.052, 0.0], [3.476316, 0.0, 4.739254]], "positions": [[3.333961, 0.0, 1.028418], [10.789453, 1.526, 1.028418], [13.215462, 0.0, 1.042636], [5.759969, 1.526, 1.042636], [8.317072, 0.0, 1.255902], [15.772565, 1.526, 1.255902], [10.070229, 0.0, 3.483352], [2.614736, 1.526, 3.483352], [5.171839, 0.0, 3.696618], [12.627331, 1.526, 3.696618], [15.05334, 0.0, 3.710836], [7.597847, 1.526, 3.710836], [5.090593, 0.0, 0.028436], [12.546085, 1.526, 0.028436], [13.296708, 0.0, 4.710818], [5.841216, 1.526, 4.710818], [14.907378, 0.0, 1.824613], [7.451885, 1.526, 1.824613], [3.479923, 0.0, 2.914641], [10.935415, 1.526, 2.914641]]}, "structure_after_relaxing_A": {"symbols": ["O", "O", "O", "O", "O", "O", "O", "O", "O", "O", "O", "O", "In", "Al", "In", "Al", "Al", "Ga", "Ga", "Ga"], "cell": [[14.910985, 0.0, 0.0], [0.0, 3.052, 0.0], [3.464952, 0.0, 4.76258]], "positions": [[3.119318, 0.0, 1.086466], [11.050157, 1.526, 0.998876], [13.386915, -0.0, 0.926284], [5.700398, 1.526, 1.235338], [8.233866, 0.0, 1.336846], [15.703337, 1.526, 1.286381], [10.131423, -0.0, 3.398969], [2.620566, 1.526, 3.510954], [5.043574, 0.0, 3.873285], [12.656225, 1.526, 3.533772], [15.236393, -0.0, 3.625418], [7.340962, 1.526, 3.754642], [5.014669, -0.0, 0.005318], [12.721416, 1.526, -0.023005], [13.371849, 0.0, 4.734436], [5.655216, 1.526, 4.830654], [14.95289, -0.0, 1.815843], [7.36965, 1.526, 1.910507], [3.448887, 0.0, 2.941459], [11.001655, 1.526, 2.843355]]}}], "superlattice": {"thicknesses_A": {"β-Al₀.₇₅In₀.₅Ga₀.₇₅O₃": 14.3, "β-Ga₂O₃": 14.0}, "atoms_held": [1, 4, 7, 10, 13, 16, 19, 22, 25, 28, 31, 34, 37, 40, 43, 46, 49, 52, 55, 58, 61, 64, 67, 70, 73, 76, 79, 82, 85, 88, 91, 94, 97, 100, 103, 106, 109, 112, 115, 118], "structure_before_relaxing_A": {"symbols": ["O", "O", "O", "O", "O", "O", "O", "O", "O", "O", "O", "O", "O", "O", "O", "O", "O", "O", "O", "O", "O", "O", "O", "O", "O", "O", "O", "O", "O", "O", "O", "O", "O", "O", "O", "O", "In", "In", "In", "Al", "Al", "Al", "In", "In", "In", "Al", "Al", "Al", "Al", "Al", "Al", "Ga", "Ga", "Ga", "Ga", "Ga", "Ga", "Ga", "Ga", "Ga", "O", "O", "O", "O", "O", "O", "O", "O", "O", "O", "O", "O", "O", "O", "O", "O", "O", "O", "O", "O", "O", "O", "O", "O", "O", "O", "O", "O", "O", "O", "O", "O", "O", "O", "O", "O", "Ga", "Ga", "Ga", "Ga", "Ga", "Ga", "Ga", "Ga", "Ga", "Ga", "Ga", "Ga", "Ga", "Ga", "Ga", "Ga", "Ga", "Ga", "Ga", "Ga", "Ga", "Ga", "Ga", "Ga"], "cell": [[14.910985, 0.0, 0.0], [0.0, 3.052, 0.0], [5.827523, 0.0, 28.265517]], "positions": [[3.119318, 0.0, 1.086466], [6.58427, 0.0, 5.849046], [10.049222, 0.0, 10.611626], [11.050157, 1.526, 0.998876], [14.515109, 1.526, 5.761456], [3.069076, 1.526, 10.524036], [13.386915, 0.0, 0.926284], [1.940882, 0.0, 5.688864], [5.405834, 0.0, 10.451444], [5.700398, 1.526, 1.235338], [9.16535, 1.526, 5.997918], [12.630302, 1.526, 10.760498], [8.233866, 0.0, 1.336846], [11.698818, 0.0, 6.099426], [15.16377, 0.0, 10.862006], [0.792352, 1.526, 1.286381], [4.257304, 1.526, 6.048961], [7.722256, 1.526, 10.811541], [10.131423, 0.0, 3.398969], [13.596375, 0.0, 8.161549], [17.061327, 0.0, 12.924129], [2.620566, 1.526, 3.510954], [6.085518, 1.526, 8.273534], [9.55047, 1.526, 13.036114], [5.043574, 0.0, 3.873285], [8.508526, 0.0, 8.635865], [11.973478, 0.0, 13.398445], [12.656225, 1.526, 3.533772], [16.121177, 1.526, 8.296352], [4.675144, 1.526, 13.058932], [15.236393, 0.0, 3.625418], [3.79036, 0.0, 8.387998], [7.255312, 0.0, 13.150578], [7.340962, 1.526, 3.754642], [10.805914, 1.526, 8.517222], [14.270866, 1.526, 13.279802], [5.014669, 0.0, 0.005318], [8.479621, 0.0, 4.767898], [11.944573, 0.0, 9.530478], [18.548939, 1.526, 28.242512], [1.275383, 1.526, 4.739575], [4.740335, 1.526, 9.502155], [13.371849, 0.0, 4.734436], [16.836801, 0.0, 9.497016], [5.390768, 0.0, 14.259596], [5.655216, 1.526, 4.830654], [9.120168, 1.526, 9.593234], [12.58512, 1.526, 14.355814], [14.95289, 0.0, 1.815843], [3.506857, 0.0, 6.578423], [6.971809, 0.0, 11.341003], [7.36965, 1.526, 1.910507], [10.834602, 1.526, 6.673087], [14.299554, 1.526, 11.435667], [3.448887, 0.0, 2.941459], [6.913839, 0.0, 7.704039], [10.378791, 0.0, 12.466619], [11.001655, 1.526, 2.843355], [14.466607, 1.526, 7.605935], [3.020574, 1.526, 12.368515], [13.734469, 0.0, 15.30095], [17.182353, 0.0, 19.960209], [5.719252, 0.0, 24.619468], [6.278976, 1.526, 15.30095], [9.72686, 1.526, 19.960209], [13.174744, 1.526, 24.619468], [8.712403, 0.0, 15.302231], [12.160287, 0.0, 19.96149], [15.608171, 0.0, 24.620749], [16.167896, 1.526, 15.302231], [4.704795, 1.526, 19.96149], [8.152679, 1.526, 24.620749], [3.796647, 0.0, 15.511672], [7.244531, 0.0, 20.170931], [10.692415, 0.0, 24.83019], [11.25214, 1.526, 15.511672], [14.700024, 1.526, 20.170931], [18.147908, 1.526, 24.83019], [5.529964, 0.0, 17.723067], [8.977848, 0.0, 22.382326], [12.425732, 0.0, 27.041585], [12.985457, 1.526, 17.723067], [16.433341, 1.526, 22.382326], [19.881225, 1.526, 27.041585], [15.525193, 0.0, 17.932508], [18.973077, 0.0, 22.591767], [7.509976, 0.0, 27.251026], [8.0697, 1.526, 17.932508], [11.517584, 1.526, 22.591767], [14.965468, 1.526, 27.251026], [10.503127, 0.0, 17.933789], [13.951011, 0.0, 22.593048], [17.398895, 0.0, 27.252307], [17.95862, 1.526, 17.933789], [6.495519, 1.526, 22.593048], [9.943403, 1.526, 27.252307], [15.488059, 0.0, 14.302462], [4.024958, 0.0, 18.961721], [7.472842, 0.0, 23.62098], [8.032567, 1.526, 14.302462], [11.480451, 1.526, 18.961721], [14.928335, 1.526, 23.62098], [8.749537, 0.0, 18.932277], [12.197421, 0.0, 23.591536], [15.645305, 0.0, 28.250795], [16.20503, 1.526, 18.932277], [19.652914, 1.526, 23.591536], [8.189813, 1.526, 28.250795], [10.383507, 0.0, 16.067712], [13.831391, 0.0, 20.726971], [17.279275, 0.0, 25.38623], [17.838999, 1.526, 16.067712], [6.375898, 1.526, 20.726971], [9.823782, 1.526, 25.38623], [13.85409, 0.0, 17.167028], [17.301974, 0.0, 21.826287], [5.838873, 0.0, 26.485546], [6.398597, 1.526, 17.167028], [9.846481, 1.526, 21.826287], [13.294365, 1.526, 26.485546]]}, "structure_after_relaxing_A": {"symbols": ["O", "O", "O", "O", "O", "O", "O", "O", "O", "O", "O", "O", "O", "O", "O", "O", "O", "O", "O", "O", "O", "O", "O", "O", "O", "O", "O", "O", "O", "O", "O", "O", "O", "O", "O", "O", "In", "In", "In", "Al", "Al", "Al", "In", "In", "In", "Al", "Al", "Al", "Al", "Al", "Al", "Ga", "Ga", "Ga", "Ga", "Ga", "Ga", "Ga", "Ga", "Ga", "O", "O", "O", "O", "O", "O", "O", "O", "O", "O", "O", "O", "O", "O", "O", "O", "O", "O", "O", "O", "O", "O", "O", "O", "O", "O", "O", "O", "O", "O", "O", "O", "O", "O", "O", "O", "Ga", "Ga", "Ga", "Ga", "Ga", "Ga", "Ga", "Ga", "Ga", "Ga", "Ga", "Ga", "Ga", "Ga", "Ga", "Ga", "Ga", "Ga", "Ga", "Ga", "Ga", "Ga", "Ga", "Ga"], "cell": [[14.910985, 0.0, 0.0], [0.0, 3.052, 0.0], [5.827523, 0.0, 28.265517]], "positions": [[3.19681, -0.0, 1.107888], [6.58427, 0.0, 5.849046], [10.053019, 0.0, 10.601479], [10.929886, 1.526, 0.992506], [14.515109, 1.526, 5.761456], [3.034903, 1.526, 10.563022], [13.330241, -0.0, 0.989381], [1.940882, 0.0, 5.688864], [5.390077, 0.0, 10.431163], [5.825456, 1.526, 1.213085], [9.16535, 1.526, 5.997918], [12.635046, 1.526, 10.781718], [8.419842, 0.0, 1.298432], [11.698818, 0.0, 6.099426], [15.140666, 0.0, 10.825148], [0.738453, 1.526, 1.315465], [4.257304, 1.526, 6.048961], [7.718586, 1.526, 10.805947], [10.160924, 0.0, 3.455034], [13.596375, 0.0, 8.161549], [16.885998, 0.0, 12.974732], [2.617044, 1.526, 3.504828], [6.085518, 1.526, 8.273534], [9.616844, 1.526, 13.015827], [5.053578, -0.0, 3.884558], [8.508526, 0.0, 8.635865], [12.072864, 0.0, 13.332066], [12.658274, 1.526, 3.514709], [16.121177, 1.526, 8.296352], [4.551451, 1.526, 13.064465], [15.23696, 0.0, 3.64522], [3.79036, 0.0, 8.387998], [7.168018, 0.0, 13.103795], [7.373716, 1.526, 3.712237], [10.805914, 1.526, 8.517222], [14.408371, 1.526, 13.307584], [5.087424, -0.0, 0.003628], [8.479621, 0.0, 4.767898], [11.959038, -0.0, 9.531716], [18.46998, 1.526, 28.329694], [1.275383, 1.526, 4.739575], [4.72137, 1.526, 9.499319], [13.357288, -0.0, 4.736237], [16.836801, 0.0, 9.497016], [5.303766, -0.0, 14.250033], [5.668238, 1.526, 4.826269], [9.120168, 1.526, 9.593234], [12.714689, 1.526, 14.27205], [14.911499, -0.0, 1.855992], [3.506857, 0.0, 6.578423], [6.948803, 0.0, 11.293188], [7.517448, 1.526, 1.850744], [10.834602, 1.526, 6.673087], [14.320717, 1.526, 11.454853], [3.463258, -0.0, 2.969213], [6.913839, 0.0, 7.704039], [10.449167, 0.0, 12.437558], [10.98251, 1.526, 2.840392], [14.466607, 1.526, 7.605935], [2.868697, 1.526, 12.423833], [13.65456, 0.0, 15.281514], [17.182353, 0.0, 19.960209], [5.710143, 0.0, 24.629235], [6.414102, 1.526, 15.320029], [9.72686, 1.526, 19.960209], [13.196695, 1.526, 24.592362], [8.77666, 0.0, 15.227278], [12.160287, 0.0, 19.96149], [15.615109, 0.0, 24.648711], [16.069195, 1.526, 15.284709], [4.704795, 1.526, 19.96149], [8.135808, 1.526, 24.603426], [3.626173, -0.0, 15.551914], [7.244531, 0.0, 20.170931], [10.70382, 0.0, 24.853375], [11.307574, 1.526, 15.496243], [14.700024, 1.526, 20.170931], [18.138177, 1.526, 24.822684], [5.52112, 0.0, 17.692733], [8.977848, 0.0, 22.382326], [12.613739, 0.0, 26.998372], [12.996874, 1.526, 17.736275], [16.433341, 1.526, 22.382326], [19.822043, 1.526, 27.053676], [15.527007, -0.0, 17.912481], [18.973077, 0.0, 22.591767], [7.414582, 0.0, 27.324336], [8.083158, 1.526, 17.945617], [11.517584, 1.526, 22.591767], [15.088987, 1.526, 27.269962], [10.509017, 0.0, 17.917353], [13.951011, 0.0, 22.593048], [17.506942, 0.0, 27.296871], [17.942583, 1.526, 17.96246], [6.495519, 1.526, 22.593048], [9.797218, 1.526, 27.212111], [15.404048, 0.0, 14.288929], [4.024958, 0.0, 18.961721], [7.45646, 0.0, 23.6167], [8.123021, 1.526, 14.200259], [11.480451, 1.526, 18.961721], [14.944178, 1.526, 23.617952], [8.764466, 0.0, 18.933018], [12.197421, 0.0, 23.591536], [15.757197, 0.0, 28.267705], [16.194968, 1.526, 18.941917], [19.652914, 1.526, 23.591536], [8.057164, 1.526, 28.344282], [10.422626, 0.0, 16.035242], [13.831391, 0.0, 20.726971], [17.298694, 0.0, 25.435114], [17.698242, 1.526, 16.118603], [6.375898, 1.526, 20.726971], [9.797196, 1.526, 25.358483], [13.843585, -0.0, 17.142424], [17.301974, 0.0, 21.826287], [5.778321, 0.0, 26.506237], [6.425219, 1.526, 17.180909], [9.846481, 1.526, 21.826287], [13.458472, 1.526, 26.435312]]}}, "run_times": ["r²SCAN relaxation of a strained layer in the DFT code, 2 runs (20 atoms): 27 to 37 s each on 16 vCPUs (Intel Xeon).", "r²SCAN bands and permittivity of a strained layer in the DFT code, 2 runs (20 atoms): 65 to 72 s each on 16 vCPUs (Intel Xeon).", "r²SCAN, HSE06, dielectric-dependent hybrid and spin–orbit levels of a strained layer in the DFT code, 2 runs (20 atoms): 41 to 51 s each on 16 vCPUs (AMD EPYC, Intel Xeon).", "r²SCAN relaxation of the superlattice (120 atoms): 61 s on 16 vCPUs (AMD EPYC)."]}